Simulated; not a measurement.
{"material": "amorphous Hf₇₉Al₁₅La₆ oxide", "nominal_atomic_percent": {"Al": 5.18, "Hf": 27.29, "La": 2.07, "O": 65.46}, "how_its_cells_were_made": "The learned potential PET-MAD-S 1.6 cooled 6 melts of about 100 atoms (starting temperature 4200 to 4500 K) at 93 to 290 K/ps, with its pressure corrected to DFT's, to 45% of their starting temperature, and then to 300 K in a few ps. VASP, in r²SCAN+rVV10 without spin, then relaxed each glass's atoms and volume at 0 K. Springs kept the hot anions from pairing. So fast a quench leaves more disorder than a real glass has, and the composition may really crystallise or unmix.", "cell": "Number 4 of 6. One cell's values scatter about the glass's.", "atoms_in_the_cell": {"Al": 5, "Hf": 27, "La": 3, "O": 66}, "structure": {"method": "A learned potential's quench, last relaxed in r²SCAN+rVV10 by our DFT code.", "cubic_cell_side_angstrom": 10.863, "positions_angstrom": {"Al": [[4.18, 0.61, 0.18], [9.86, 4.06, 5.85], [2.83, 2.9, 10.43], [10.74, 1.28, 6.0], [6.99, 8.98, 7.16]], "Hf": [[6.81, 8.16, 10.01], [7.57, 4.89, 10.44], [2.84, 1.49, 2.89], [5.74, 10.67, 3.2], [10.48, 4.11, 1.59], [2.23, 6.01, 1.08], [7.89, 0.82, 6.34], [6.31, 3.84, 7.41], [5.37, 0.24, 8.41], [1.18, 9.01, 6.13], [4.52, 1.6, 5.63], [5.53, 6.89, 2.16], [9.7, 7.07, 7.15], [9.85, 10.19, 3.12], [10.59, 6.87, 3.95], [9.49, 10.02, 8.87], [7.8, 0.79, 0.35], [6.19, 4.94, 4.54], [4.17, 5.82, 9.1], [0.55, 0.58, 0.64], [5.68, 3.17, 1.48], [7.47, 8.28, 4.33], [1.63, 8.66, 9.92], [4.27, 8.37, 6.69], [2.13, 0.62, 8.19], [9.77, 7.76, 0.81], [8.15, 2.06, 3.49]], "La": [[2.45, 4.75, 4.5], [2.58, 8.96, 2.86], [10.19, 3.08, 8.96]], "O": [[2.73, 2.39, 4.72], [6.8, 3.56, 3.22], [10.72, 5.0, 4.63], [10.34, 9.14, 7.22], [7.89, 9.72, 5.79], [5.53, 8.66, 3.41], [9.16, 0.93, 1.92], [4.2, 0.04, 1.84], [8.95, 7.21, 5.35], [9.2, 8.2, 2.93], [2.41, 9.16, 7.85], [2.88, 4.66, 10.52], [1.63, 6.76, 3.27], [9.56, 4.66, 10.68], [10.1, 6.09, 2.06], [6.46, 1.12, 4.7], [5.95, 5.13, 1.03], [7.73, 10.1, 3.27], [9.51, 3.31, 3.01], [6.13, 7.92, 5.97], [2.96, 7.17, 10.02], [9.36, 0.97, 9.99], [9.57, 0.79, 4.7], [6.58, 1.29, 2.05], [7.42, 2.9, 0.31], [8.25, 9.56, 10.58], [0.62, 7.09, 6.11], [8.14, 8.05, 8.17], [4.02, 3.04, 2.53], [8.39, 2.92, 5.59], [3.8, 1.41, 7.45], [9.64, 0.92, 7.38], [6.94, 5.32, 6.3], [0.88, 7.31, 0.57], [4.55, 2.39, 10.75], [0.16, 2.57, 0.39], [5.57, 8.89, 8.46], [10.44, 8.26, 9.63], [7.79, 3.9, 8.74], [4.53, 5.74, 3.79], [5.09, 3.54, 5.61], [1.8, 2.37, 9.07], [4.7, 4.03, 8.47], [0.67, 10.65, 9.46], [3.6, 10.83, 9.5], [5.14, 10.35, 6.51], [1.27, 0.27, 6.34], [6.1, 6.23, 9.46], [2.46, 1.52, 0.71], [5.86, 8.28, 0.8], [0.4, 9.08, 4.21], [1.56, 4.36, 2.12], [1.01, 0.51, 2.71], [10.43, 9.67, 1.25], [6.32, 1.78, 7.3], [7.08, 6.46, 3.44], [3.94, 0.27, 4.17], [5.96, 0.25, 10.42], [2.99, 8.62, 5.23], [2.05, 9.77, 0.61], [3.62, 7.17, 1.73], [7.48, 10.56, 8.09], [9.8, 5.09, 7.33], [8.15, 6.85, 0.04], [0.21, 2.92, 6.39], [3.82, 6.54, 7.32]]}}, "density": {"method": "The volume that VASP's r²SCAN+rVV10 gave after the learned potential's quench.", "known_error": "It was 4% from the measured density (root mean square) in 45 oxide glasses and dense films.", "g_per_cm3": 8.33}, "thermal_conductivity": {"method": "Calculated by the harmonic theory of Allen and Feldman, in r²SCAN+rVV10 without spin, by our plane-wave PAW DFT code. That relaxed the cell's atoms again at its volume, to 0.003 eV/Å, and found its force constants by perturbation theory, at 500 eV and Γ. They were interpolated to 4×4×4 wavevectors, with the long-ranged forces of the Born charges. A mode's diffusivity sums its couplings to the others by the heat flux, and we gave that sum's delta function a Gaussian's standard deviation of 1.2 meV, which is four spacings of the lower half of the modes. The modes have Bose–Einstein statistics, and the structure is frozen at every temperature. Anharmonicity, the long free paths of sound waves, any electrons' heat and a film's interfaces are left out.", "known_error": "It usually reads low, and it failed its check on films. For about 55 bulk oxide glasses at room temperature, it gave a median 0.8 of the measured value, and 0.65 to 1.1 for eight in ten. About a quarter of those were measured as diffusivities, which we multiplied by our own heat capacities. For 19 oxide and nitride films the median was 0.8 too, but that range was 0.5 to 1.6, and it predicted the changes between one laboratory's films no better than assuming none. In–Zn and In–Ga–Zn oxides read 0.45 to 0.75, and no oxide of Hf or Zr could be checked. Other temperatures are nearly unchecked, and the cold values can be much lower still, as Si₃N₄'s was at 100 K.", "at_300_k_w_per_m_k": 0.764, "along_x_y_and_z_at_300_k_w_per_m_k": [0.744, 0.801, 0.748], "by_temperature_w_per_m_k": {"100 K": 0.364, "150 K": 0.507, "200 K": 0.62, "250 K": 0.704, "300 K": 0.764, "400 K": 0.841, "500 K": 0.884, "600 K": 0.91}}, "dielectric_response": {"method": "Perturbation theory in r²SCAN+rVV10 by our DFT code, on a shifted 2×2×2 mesh, with the ions' part from the harmonic modes at Γ. One soft mode can dominate that part in a cell.", "known_error": "These weren't themselves checked against measurements. In 356 oxide cells both constants were a median 2% above those of a method in VASP, whose static constant erred by about 25% against measured oxides. That one was 1.6 to 1.8 times too high for five of nine films with much La or Zr, and only 0.4 to 0.6 of the four highest measured constants, those of Nb₂O₅, SrTa₂O₆, LaLuO₃ and a bismuth borate.", "electronic_dielectric_constant": 4.1, "static_dielectric_constant": 19.1, "mean_born_charges_e": {"Al": 2.92, "Hf": 4.84, "La": 4.34, "O": -2.4}}, "notes_on_the_results": {"remarks": ["1 of the 6 melts showed Bragg peaks at first, and ended amorphous only when cooled again, faster."]}, "run_times": ["r²SCAN+rVV10 relaxation, perturbation theory with a field and Allen–Feldman sums in our DFT code (101 atoms): 793 s on 16 vCPUs (AMD EPYC)."]}